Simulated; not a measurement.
{"formula": "Ba2AgSi3", "space_group": "Fmmm", "property": "plasma frequency and Fermi velocity", "method": {"name": "r²SCAN", "program": "The DFT code and BoltzTraP2 26.3.1", "known_error": "In our tests on 28 metals, its plasma frequencies missed the measured ones by 13% in the median and were mostly too high, most of all in the magnets Fe and FeSn, at 1.7 and 2.6 times the measured."}, "notes": ["BoltzTraP2 interpolated the bands from 760 irreducible k-points. The sums over the Fermi surface are at 300 K, without spin–orbit coupling. The plasma frequency is Drude's, unscreened. All electrons are taken to have one mean free path λ, which isn't calculated. Correlations that make electrons heavier are left out."], "caution": "Some of these results are doubtful; see the notes after them.", "structure": {"cell": {"a": 8.626, "b": 9.969, "c": 14.893}, "sites": [["Ba", "8f", 0.25, 0.25, 0.25], ["Ba", "8h", 0, 0.2478, 0], ["Ag", "8i", 0, 0, 0.3334], ["Si", "8i", 0, 0, 0.1593], ["Si", "16n", 0.2408, 0, 0.08]], "relaxed_in": "r²SCAN", "starting_structure": "a calculated one from the Alexandria database"}, "values": {"plasma_frequency_eV": 0.99, "rms_fermi_velocity_1e5_m_per_s": 2.34, "resistivity_times_mean_free_path_1e-16_ohm_m2": 137, "lowest_plasma_frequency_eV": 0.81, "highest_plasma_frequency_eV": 1.26, "resistivity_times_mean_free_path_along_best_axis_1e-16_ohm_m2": 92.0, "resistivity_times_mean_free_path_along_worst_axis_1e-16_ohm_m2": 198}, "ground_state": {"method": "r²SCAN", "program": "dft", "energy_above_hull_meV_per_atom": 0, "magnetic_order": "none"}, "notes_on_the_results": {"notes": ["The plasma frequency is 1.26 eV along a, 0.83 along b and 0.81 along c, with a root mean square of 0.99. On their own k-mesh, these sums have 0.18 states per eV and atom at the Fermi level.", "The resistivity times λ is 92.0 × 10⁻¹⁶ Ω m² along a, 167 along c and 198 along b, with a harmonic mean of 137.", "In this method it has few carriers, whose number rests on a slight overlap of the bands, so these figures are only rough."]}, "run_times": {"this_property": ["r²SCAN single point with band energies, 7 runs (12 atoms, 144 k-points): from 10 s (bands at 48 k-points) to 29 s (bands at 760 k-points) on 16 vCPUs (AMD EPYC), summing to 2.4 min.", "BoltzTraP2, band interpolation and Boltzmann transport, 4 runs (12 atoms, 6 bands): from 2 s (48 irreducible k-points) to 5 s (760 irreducible k-points) on 4 vCPUs (AMD EPYC), summing to 14 s.", "Together these used 39 vCPU-minutes."]}}